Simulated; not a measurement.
{"formula": "NbSiSb", "space_group": "P4/nmm", "property": "Mössbauer parameters", "of": {"nucleus": "121Sb"}, "method": {"name": "r²SCAN", "program": "dft", "known_error": "In our tests its isomer shifts missed 16 measured ones by 0.5 mm/s on average, and its quadrupole couplings missed 83 measured ones of various elements, three of them Sb's, by 10% in the median."}, "notes": ["The parameters are for atoms at rest. The coupling is eQVzz, for a tabulated quadrupole moment Q of −543 mb (Stone, IAEA, INDC(NDS)-0833, 2021).", "The isomer shift is against InSb, from the density at the nucleus by a straight line that is fitted to measured shifts. In our tests that line put InSb itself at +0.47 mm/s, and not at zero. How well it ranks similar crystals hasn't been tested.", "Spin–orbit coupling is left out, which can move the gradients at and beside Sb. In our tests it moved some heavy elements' by next to nothing, and Bi's in Bi₂Se₃ by over half."], "structure": {"origin_choice": 2, "cell": {"a": 3.655, "c": 8.214}, "sites": [["Nb", "2c", 0.25, 0.25, 0.2391], ["Si", "2a", 0.75, 0.25, 0], ["Sb", "2c", 0.25, 0.25, 0.6164]], "relaxed_in": "r²SCAN", "starting_structure": "a calculated one from the Materials Cloud three-dimensional crystals database, as copied in the data set Massive Atomic Diversity"}, "values": {"sites": {"Sb": {"isomer_shift_mm_per_s": 0.67, "quadrupole_coupling_mm_per_s": -3.91, "Vzz_1e21_V_per_m2": 8.92, "asymmetry": 0, "Vzz_axis": "along c (towards a neighbouring Nb)"}}}, "ground_state": {"method": "r²SCAN", "program": "dft", "energy_above_hull_meV_per_atom": 0, "magnetic_order": "none"}, "notes_on_the_results": {"notes": ["By Löwdin's projections, Sb's valence shell holds 1.53 s and 3.31 p electrons, of which the p orbital along the axis of Vzz holds 1.08 electrons, and the two across it 1.12 each on average. These counts move charge from anions to cations, so they compare only between sites with like neighbours, and to about 0.03 electron. So small an imbalance says little about the gradient. In a few test crystals an s electron was worth about −19 mm/s of shift, and a p electron +1."]}, "run_times": {"this_property": ["r²SCAN single point with electric field gradients (6 atoms, 3,388 k-points): 6 s on 16 vCPUs (Intel Xeon).", "r²SCAN single point with electric field gradients (6 atoms, 1,620 k-points): 7 s on 4 vCPUs (AMD EPYC).", "r²SCAN single point (6 atoms, 768 k-points): 10 s on 4 vCPUs (Intel Xeon).", "Together these used 2.7 vCPU-minutes."]}}